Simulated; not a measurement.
{"formula": "Nb3Ni3C", "space_group": "Fd-3m", "property": "phonon-limited electrical resistivity", "method": {"name": "An attempt at harmonic phonons and their coupling to each spin's electrons by linear response in PBEsol, without spin–orbit coupling", "program": "dft", "known_error": "It leaves out magnons and disorder of the spins, and in our tests it gave 0.24 to 0.79 times the measured resistivities of seven magnets that are ordered at 300 K, and Fe's current a polarisation of 21%, against 77% measured in a film (arXiv:2412.20531)."}, "notes": ["It's in PBEsol since we don't run r²SCAN's linear response on magnets."], "caution": "The crystal's structure or ground state is in some doubt; see the notes after the results.", "structure": {"origin_choice": 2, "cell": {"a": 11.315}, "sites": [["Nb", "48f", 0.4289, 0.125, 0.125], ["Ni", "16c", 0, 0, 0], ["Ni", "32e", 0.2056, 0.2056, 0.2056], ["C", "16d", 0.5, 0.5, 0.5]], "relaxed_in": "r²SCAN", "starting_structure": "a calculated one from the Materials Project"}, "values": {"resistivity_300K_microohm_cm": null}, "ground_state": {"method": "r²SCAN", "program": "dft", "energy_above_hull_meV_per_atom": 87, "magnetic_order": "ferromagnetic"}, "notes_on_the_results": {"notes": ["No value is given. PBEsol loses its moments, so the response would be of another state than the ground state's. Either state may be the real one.", "The remaining notes are on the crystal's structure and ground state.", "DFT often gives a metal weak moments that the real one lacks, so this one's may not be real."]}, "run_times": {"this_property": ["PBEsol single point (28 atoms, 3×3×3 k-mesh, spin-polarised): 12 s on 4 vCPUs (AMD EPYC 9R45).", "PBEsol relaxation (28 atoms, 5×5×5 k-mesh, 5 steps): 13 s on 16 vCPUs (AMD EPYC).", "PBEsol single point (28 atoms, 7×7×7 k-mesh): 23 s on 4 vCPUs (AMD EPYC).", "PBEsol single point (28 atoms, 7×7×7 k-mesh, spin-polarised): 27 s on 16 vCPUs (AMD EPYC).", "Together these used 13 vCPU-minutes."]}}